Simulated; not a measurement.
{"formula": "ZnIn2S4", "space_group": "P-3m1", "property": "large polarons", "method": {"name": "r²SCAN+rVV10, by Fröhlich's model and Feynman's solution of it, from the band masses, the Born charges and the vibrations at Γ, with the response to a field in r²SCAN", "program": "dft", "known_error": "In our tests on six simple semiconductors and halides, the electrons' coupling lay within 20% of the value that follows from measurements in five (listed by Devreese, arXiv:cond-mat/0004497) and was half of it in CuCl (whose measured phonon we took from memory), and holes, edges of d or f bands and compounds of Pb, Bi or Po weren't tested."}, "notes": ["Spin–orbit coupling is left out. Where an edge is made of the levels of In, other than s levels, it can change that carrier's mass severalfold, and the other values change with the mass.", "Masses are in electron masses, at the polar phonons' energy from each band edge, and α is the Fröhlich coupling. The model leaves out short-range forces, which can trap a carrier whatever its α.", "Here k is in the reciprocal vectors of the cell that is given.", "The remaining notes are on the crystal's structure and ground state.", "A real form can lie above another if it is made at high pressure or temperature. DFT can also misrank two forms, as r²SCAN puts rutile above anatase, and hcp Co above bcc."], "caution": "Some of these results are doubtful; see the notes after them.", "structure": {"cell": {"a": 3.883, "c": 24.776}, "sites": [["Zn", "2d", "1/3", "2/3", 0.0421], ["In", "2c", 0, 0, 0.2316], ["In", "2d", "1/3", "2/3", 0.6068], ["S", "2d", "1/3", "2/3", 0.1835], ["S", "2d", "1/3", "2/3", 0.4388], ["S", "2d", "1/3", "2/3", 0.703], ["S", "2d", "1/3", "2/3", 0.9384]], "relaxed_in": "r²SCAN+rVV10", "starting_structure": "a measured one from the Crystallography Open Database"}, "values": {"electron_frohlich_coupling": 0.671, "electron_polaron_binding_meV": 22, "electron_polaron_mass_m_e": 0.27, "hole_frohlich_coupling": null, "hole_polaron_binding_meV": null, "hole_polaron_mass_m_e": null, "mean_longitudinal_polar_phonon_meV": 32}, "ground_state": {"method": "r²SCAN+rVV10", "program": "dft", "energy_above_hull_meV_per_atom": 83, "magnetic_order": "none"}, "notes_on_the_results": {"notes": ["ε∞ is 6.11 and ε₀ is 10.5, and 1/ε∞ − 1/ε₀, as a mean over directions, is 0.0677. The longitudinal polar modes that screen most lie between 18 and 43 meV.", "Electrons, at Γ: the conductivity mass is 0.24, and α uses ⟨√m⟩² = 0.22. Summed over the polar modes, α is 0.67, and with a mean phonon of 32 meV the length √(ħ/2mω) is 22.9 Å. The polaron is bound by 21.9 meV, and its mass is 0.27.", "Holes, at a point near k = (0.09, 0.09, 0): the conductivity mass is 2.8, and α uses ⟨√m⟩² = 3.6. Summed over the polar modes, α is 2.61, and with a mean phonon of 32 meV the length √(ħ/2mω) is 5.8 Å. The polaron is bound by 87.2 meV, and its mass is 5.7. With the band's anisotropy, the coupling adds to the polaron's mass, to first order, as α = 3.43 would in a round band. By direction and band, the masses run from about 1.4 to 13 or more, so one mass stands for them only roughly. So heavy a carrier, with so short a length, may really be a small polaron, which this model doesn't describe. The conductivity mass and the polaron's mass are unsure, since they depend on how the band is interpolated and averaged between the calculated directions. The band is no ellipsoid, and by a rough estimate its warping could change the polaron's mass by over a fifth. None of these numbers for the holes counts as a value, since in r²SCAN+rVV10 another valley at Γ, or a flat stretch of the band, lies within 0.05 eV of their edge, and the model leaves that out.", "Each band within 0.12 eV of an edge is calculated out to 0.4 Å⁻¹ from it, and interpolated smoothly between the calculated directions. The conductivity mass is from the carriers' mean squared speed in those bands, by Boltzmann's weights. Their kT is set to two fifths of the phonons' energy, so that a parabolic band's current would be carried at that energy.", "For the coupling and the range of masses, a band is taken as a parabola in each direction, which understates α and the polaron's mass where it flattens further out. Where it doesn't reach the phonons' energy, the parabola is fitted where it comes nearest to that, and is rough. In the coupling, a split-off band counts by its Boltzmann factor at 300 K, or is left out if it's over 0.04 eV away and flat in some direction. A polaron's mass is the conductivity mass times the factor that Feynman's whole solution gives for the ellipsoid that best fits its band.", "The lowest vibration at Γ, at 17 cm⁻¹, is too near zero to tell whether the crystal would distort.", "With so narrow a calculated gap, ε∞ and a light band's mass can be far off, and the polarons' values with them.", "The remaining notes are on the crystal's structure and ground state.", "The crystal's relaxation moved far from the starting structure.", "The crystal lies 83 meV per atom above another structure of this formula, one from the Materials Project in space group Fd-3m.", "At its size, the gap in r²SCAN+rVV10 is typically 20 to 40% too narrow, by our tests, and can be under half the real one."]}, "run_times": {"this_property": ["r²SCAN+rVV10 finite-difference Γ-point phonons with their ground state (14 atoms, 144 k-points): 94 s on 16 vCPUs (AMD EPYC).", "r²SCAN DFPT permittivity and Born charges with their ground state (14 atoms, 144 k-points, 441-point k-mesh for the density and further k-points of its own for the field's response): 2.5 min on 16 vCPUs (Intel Xeon).", "r²SCAN+rVV10 single point with band energies (14 atoms, 144 k-points, bands at 56 k-points): 14 s on 16 vCPUs (Intel Xeon).", "r²SCAN+rVV10 single point with band energies, 4 runs (14 atoms, 144 k-points): from 11 s (bands at 1 k-point) to 24 s (bands at 6 k-points) on 4 vCPUs, summing to 66 s.", "r²SCAN+rVV10 single point with band energies (14 atoms, 144 k-points, bands at 197 k-points): 31 s on 16 vCPUs (Intel Xeon).", "Together these used 81 vCPU-minutes."]}}